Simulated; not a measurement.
{"formula": "CoNi5", "space_group": "P-6m2", "property": "electric field gradients and quadrupole couplings", "method": {"name": "r²SCAN", "program": "our DFT code", "known_error": "In our tests on 74 crystals, none a known magnet or with a U, 83 quadrupole couplings lay typically 10% from the measured ones, but small ones can be far off, and in four salts with nearly degenerate d orbitals Fe's Mössbauer splittings were mostly 1.6 to 3 times too large."}, "notes": ["The gradients are for atoms at rest. Vzz is the tensor's principal value of largest size. A coupling is the size of eQVzz/h, for the isotope's tabulated quadrupole moment Q (Stone, IAEA, INDC(NDS)-0833, 2021). A site's number counts its element's sites in the structure's order.", "The gradients are those of the magnetic state, whose order, uneven filling of the orbitals or slight distortion can give a site a gradient or an asymmetry that the structure's symmetry forbids. Where it makes a site's atoms differ, the largest is given. An NQR line leaves out the hyperfine field of that order, which would split it.", "The remaining notes are on the crystal's structure and ground state.", "r²SCAN puts the magnetic metals Cr, Fe and Co too low in energy beside many of their compounds, so one that has been made can seem unstable, most of all where that element is among its competing phases.", "r²SCAN can give a metal moments that are too large, or that the real one lacks, and can choose the wrong order."], "caution": "Some of these results are doubtful; see the notes after them.", "values": {"sites": {"Co": {"Vzz_1e21_V_per_m2": 2.73, "asymmetry": 0.0, "Vzz_axis": "along c", "isotope": "59Co", "quadrupole_coupling_size_MHz": 27.7, "highest_NQR_line_MHz": 5.94}, "Ni1": {"Vzz_1e21_V_per_m2": -1.05, "asymmetry": 0.0, "isotope": "61Ni", "quadrupole_coupling_size_MHz": 4.12, "highest_NQR_line_MHz": 2.06}, "Ni2": {"Vzz_1e21_V_per_m2": -0.86, "asymmetry": 0.0, "isotope": "61Ni", "quadrupole_coupling_size_MHz": 3.36, "highest_NQR_line_MHz": 1.68}, "Ni3": {"Vzz_1e21_V_per_m2": 0.05, "asymmetry": 0.0, "isotope": "61Ni", "quadrupole_coupling_size_MHz": 0.19, "highest_NQR_line_MHz": 0.095}}}, "structure": {"cell": {"a": 2.456, "c": 12.135}, "sites": [["Co", "1a", 0, 0, 0], ["Ni", "1d", "1/3", "2/3", 0.5], ["Ni", "2g", 0, 0, 0.3328], ["Ni", "2h", "1/3", "2/3", 0.1653]], "relaxed_in": "r²SCAN", "starting_structure": "a calculated one from the Alexandria database"}, "ground_state": {"method": "r²SCAN", "program": "our DFT code", "energy_above_hull_meV_per_atom": 34, "magnetic_order": "ferromagnetic"}, "notes_on_the_results": {"notes": ["By Löwdin's projections, Co's d orbitals hold 7.73 electrons, and dxy + dx²−y² − (dxz + dyz)/2 − dz² is +0.10, with z along the axis of Vzz. These counts move charge from anions to cations, so they compare only between sites with like neighbours, and to about 0.03 electron. A positive imbalance makes Vzz more positive, but uneven p orbitals, which aren't counted, often outweigh it.", "The gradient at Ni1, Ni2 and Ni3 is less sure than the known error says. In our repeats of gradients over 0.3 × 10²¹ V/m² that passed our other checks, our DFT code's and VASP's sizes differed by over a quarter at 17 of 48 sites of Ni and 12 of 44 of Ir, against 4% of all others.", "At Ni1, Ni2 and Ni3, a coarser mesh of k-points may change the gradient by up to a quarter, or by 0.04 × 10²¹ V/m² where it is small.", "The remaining notes are on the crystal's structure and ground state.", "Another structure of this formula, one from Alexandria in space group P4/mmm, lies 28 meV per atom below the crystal."]}, "run_times": {"this_property": ["Our DFT code, r²SCAN single point with electric field gradients, 2 runs (6 atoms, spin-polarised): 49 s (4,056 k-points) and 66 s (7,623 k-points) on 16 vCPUs (AMD EPYC).", "Our DFT code, r²SCAN single point (6 atoms, 1,600 k-points, spin-polarised): 1.7 min on 4 vCPUs (AMD EPYC).", "Together these used 37 vCPU-minutes."]}}